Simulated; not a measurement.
{"formula": "Fr2In4O7", "space_group": "P-31m", "property": "refractive index and optical absorption", "method": {"name": "r²SCAN by independent particles, moved to HSE06's gap, without excitons, local fields, phonons or spin–orbit coupling", "program": "dft", "known_error": "In our tests on 54 crystals with direct gaps over 1.2 eV, it missed the refractive index measured below the gap by 3% on average, while Abbe numbers were about a quarter too high, and absorption near the edge was often only half the measured."}, "notes": ["The onsets share the error of HSE06's gap. In our tests on 31 oxides and halides of Zn, Cd, Ga, In, Ge, Sn or Sb, HSE06's gap was nearly always narrower than the measured one, by 0.55 eV on average.", "The remaining notes are on the crystal's structure and ground state.", "Nearly all the compounds of Fr from which the hull is built are copies of like elements' compounds, so a missing competing phase is likelier than usual.", "The gap of an oxide of Zn, Cd, In or tetravalent Sn in r²SCAN is often half the real one."], "caution": "Some of these results are doubtful; see the notes after them.", "structure": {"cell": {"a": 5.785, "c": 7.503}, "sites": [["Fr", "2c", "1/3", "2/3", 0], ["In", "2d", "1/3", "2/3", 0.5], ["In", "2e", 0, 0, 0.2774], ["O", "1a", 0, 0, 0], ["O", "6k", 0.3504, 0, 0.3445]], "relaxed_in": "r²SCAN", "starting_structure": "a guess, made by putting other elements into another crystal's structure, with its cell estimated from like compounds, by learned potentials and a fit to DFT's volumes"}, "values": {"refractive_index_at_long_wavelengths": 2.01, "electronic_permittivity": 4.05, "refractive_index_at_589_nm": 2.09, "refractive_index_at_589_nm_by_polarisation": {"across c": 2.1, "along c": 2.07}, "birefringence_at_long_wavelengths": 0.042, "birefringence_at_589_nm": 0.03, "abbe_number": 14, "onset_of_direct_absorption_at_1_per_μm_eV": 2.82, "onset_above_band_gap_eV": 0.06, "onset_of_direct_absorption_at_10_per_μm_eV": 3.89, "direct_absorption_at_589_nm_per_μm": 0, "efficiency_of_an_ideal_solar_cell_0.5_μm_thick_by_direct_absorption_percent": 6.6}, "ground_state": {"method": "r²SCAN", "program": "dft", "energy_above_hull_meV_per_atom": 48, "magnetic_order": "none"}, "notes_on_the_results": {"notes": ["Every transition is moved up by 0.90 eV, which makes the least direct gap 2.76 eV, as in HSE06. That is also its band gap.", "The transition across r²SCAN's least direct gap, at Γ, is allowed: its Kane energy 2|p|²/m is 2.23 eV, as a mean over polarisations (0.00 across c and 6.7 along c).", "Some polarisation reaches 1 per μm at 2.76 eV, and at 3.04 eV all of them do, a spread of 0.28 eV. By axis, it is first reached at 3.04 eV across c and 2.76 eV along c.", "Up to 10 eV, the mean ε₂, smoothed by 0.1 eV, has peaks of 2.4 at 5.2 eV and 4.1 at 8.5 eV.", "Sunlight (AM1.5G) offers 3.5 mA/cm² above the band gap of 2.76 eV, of which a film 500 nm thick on a mirror, with no reflection at its front, absorbs 2.9. With only the radiative loss of a perfect absorber with that gap, a film's efficiency would be 6.6%.", "Spin–orbit coupling, which is left out, narrows the least direct gap by 0.13 eV, and may move the onsets by as much. The Abbe number would be lower, with the edge so near to blue light."]}, "run_times": {"this_property": ["HSE06 single point with band energies (13 atoms, 48 k-points, bands at 3 k-points): 29 s on 16 vCPUs (Intel Xeon).", "r²SCAN single point with independent-particle optics, 2 runs (13 atoms, 81 k-points): 19 s (1 k-point for the optics, 20 empty bands) and 5.2 min (45 empty bands, k·p interpolation between the k-points) on 4 vCPUs (Intel Xeon).", "Together these used 30 vCPU-minutes."]}}